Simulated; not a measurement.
{"formula": "LaYCu2", "space_group": "Amm2", "property": "orbital make-up of the electronic states", "method": {"name": "r²SCAN, with Löwdin's projections of the states", "program": "our DFT code", "known_error": "In our tests on 61 crystals, our DFT code and VASP agreed within 0.05 eV on a centre and 1 point on a share nine times in ten, but another choice of orbitals often changes a share by 10 to 60% of itself, and typically moves a centre by 0.1 eV, or by 0.3 for an early metal's d and 0.7 for a metal's p."}, "notes": ["Our DFT code projects the states on free atoms' orbitals, made orthogonal by Löwdin's method, and our own script averages over energy, so counts and shares are approximate.", "A shell's centre is the mean energy of the middle 80% of its filled states, over all its element's atoms, and its marks are the means around their 10% and 90% points. Its count includes its share of the bonds, so a formally empty shell has one too.", "Energies are from the Fermi level, and states are counted down to −12 eV, or −17 for La 5d and Y 4d. A shell may have gaps between its marks, so its centre is a mean and needn't be a level. Weight in a distant band can pull a mark far out, and the centre too.", "Densities of states are of both spins, and are converged to about 5%, except beside narrow peaks and in dips. Those at the Fermi level are averaged over about 0.1 eV, so beside a steep edge they take in its tail.", "The rest of the states lies in shells that aren't named, such as most elements' outer s, or in no orbital, as between the atoms. Most metals' empty p shells aren't projected on, so their neighbours' counts and shares take in part of that weight.", "The d shells of La and Y are wide enough to take in part of the neighbours' states, so their weight in the filled states and at the Fermi level can be too high.", "The f shell of La is empty in the free atom, so its count is mixed in from other states, and its weight in the filled states and at the Fermi level depends much on the projection."], "caution": "The crystal's structure or ground state is in some doubt; see the notes after the results.", "values": {"filled_shells": {"La 5d": {"electrons_per_atom": 2.5, "centre_eV": -1.87, "lower_mark_eV": -4.1, "upper_mark_eV": -0.2}, "La 4f": {"electrons_per_atom": 0.2, "centre_eV": -1.56, "lower_mark_eV": -3.7, "upper_mark_eV": -0.1}, "Y 4d": {"electrons_per_atom": 2.0, "centre_eV": -1.72, "lower_mark_eV": -4.0, "upper_mark_eV": -0.2}, "Cu 3d": {"electrons_per_atom": 9.7, "centre_eV": -3.34, "lower_mark_eV": -3.8, "upper_mark_eV": -2.8}}, "states_at_the_fermi_level_per_eV_per_atom": 0.77, "mean_states_per_eV_per_atom_in_ranges_from_the_fermi_level": {"−1.5 to 0 eV": 0.62, "−0.3 to 0 eV": 0.77, "0 to 0.3 eV": 0.96, "0 to 1.5 eV": 1.12}, "shares_at_the_fermi_level_percent": {"La 5d": 38, "Y 4d": 34, "Cu 3d": 5, "La 4f": 4, "the rest": 19}, "states_at_the_fermi_level_per_eV_per_atom_of_its_element": {"La 5d": 1.18, "La 4f": 0.12, "Y 4d": 1.04, "Cu 3d": 0.077}}, "structure": {"cell": {"a": 4.552, "b": 3.885, "c": 10.526}, "sites": [["La", "2a", 0, 0, 0], ["Y", "2b", 0.5, 0, 0.2786], ["Cu", "2a", 0, 0, 0.7117], ["Cu", "2b", 0.5, 0, 0.5777]], "relaxed_in": "r²SCAN", "starting_structure": "a calculated one from the Alexandria database"}, "ground_state": {"method": "r²SCAN", "program": "our DFT code", "energy_above_hull_meV_per_atom": 32, "magnetic_order": "none"}, "notes_on_the_results": {"notes": ["Within 1.5 eV of the Fermi level the density of states, per eV and atom and averaged over about 0.1 eV, is highest (1.30) at +1.25 eV. Within 1.5 eV of the Fermi level it is lowest (0.27) at the lower end of that range.", "The remaining notes are on the crystal's structure and ground state.", "Learned potentials relaxed some other structures of this formula and put them higher, and DFT didn't calculate them, so one may still be lower."]}, "run_times": {"this_property": ["Our DFT code, r²SCAN single point with density of states (4 atoms, 800 k-points, 4,860-point k-mesh for the density of states): 29 s on 16 vCPUs (AMD EPYC)."]}}